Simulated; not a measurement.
{"formula": "CH6LiN5O5", "space_group": "P2_1/c", "property": "orbital make-up of the electronic states", "method": {"name": "r²SCAN+rVV10, with Löwdin's projections of the states", "program": "our DFT code", "known_error": "In our tests on 61 crystals, our DFT code and VASP agreed within 0.05 eV on a centre and 1 point on a share nine times in ten, but another choice of orbitals often changes a share by 10 to 60% of itself, and typically moves a centre by 0.1 eV, or by 0.3 for an early metal's d and 0.7 for a metal's p."}, "notes": ["Our DFT code projects the states on free atoms' orbitals, made orthogonal by Löwdin's method, and our own script averages over energy, so counts and shares are approximate.", "A shell's centre is the mean energy of the middle 80% of its filled states, over all its element's atoms, and its marks are the means around their 10% and 90% points. Its count includes its share of the bonds, so a formally empty shell has one too.", "What a shell has below the lowest energy that is counted, as in the 2s bands of N, O and F, is left out, so its count can be short.", "Energies are from the valence-band top, and states are counted down to −12 eV. A shell may have gaps between its marks, so its centre is a mean and needn't be a level. Weight in a distant band can pull a mark far out, and the centre too.", "The shares of the highest filled and the lowest empty state are means over any states that are degenerate with them. Those within 0.3 eV can differ, since a flatter band nearby can outweigh that state.", "The rest of the states lies in shells that aren't named, such as most elements' outer s, or in no orbital, as between the atoms. Most metals' empty p shells aren't projected on, so their neighbours' counts and shares take in part of that weight.", "The remaining notes are on the crystal's structure and ground state.", "In a crystal of molecules, the gap in r²SCAN+rVV10 was typically 35 to 45% narrower than by G₀W₀ in our tests."], "values": {"filled_shells": {"C 2p": {"electrons_per_atom": 2.0, "centre_eV": -4.47, "lower_mark_eV": -9.8, "upper_mark_eV": -0.3}, "O 2p": {"electrons_per_atom": 4.8, "centre_eV": -2.67, "lower_mark_eV": -6.7, "upper_mark_eV": -0.3}, "N 2p": {"electrons_per_atom": 3.0, "centre_eV": -3.44, "lower_mark_eV": -8.6, "upper_mark_eV": -0.3}, "H 1s": {"electrons_per_atom": 0.4, "centre_eV": -5.88, "lower_mark_eV": -6.7, "upper_mark_eV": -3.0}}, "shares_within_0.3_eV_of_the_valence_band_top_percent": {"O 2p": 48, "N 2p": 39, "C 2p": 6, "the rest": 6}, "shares_within_0.3_eV_of_the_conduction_band_bottom_percent": {"N 2p": 48, "O 2p": 48, "C 2p": 1, "the rest": 3}, "shares_of_the_highest_filled_state_percent": {"O 2p": 47, "N 2p": 40, "C 2p": 7, "the rest": 6}, "shares_of_the_lowest_empty_state_percent": {"N 2p": 49, "O 2p": 48, "C 2p": 2, "the rest": 2}}, "structure": {"cell": {"a": 7.544, "b": 12.799, "c": 7.144, "beta": 99.14}, "sites": [["Li", "4e", 0.0166, 0.0904, 0.2389], ["C", "4e", 0.4212, 0.1055, 0.3308], ["O", "4e", 0.0779, 0.6318, 0.0349], ["O", "4e", 0.0928, 0.6615, 0.4847], ["O", "4e", 0.0896, 0.0509, 0.7939], ["O", "4e", 0.2431, 0.2404, 0.3887], ["O", "4e", 0.4733, 0.7463, 0.9904], ["N", "4e", 0.2858, 0.0489, 0.2427], ["N", "4e", 0.3652, 0.5359, 0.6879], ["N", "4e", 0.3962, 0.2048, 0.4157], ["N", "4e", 0.4207, 0.5604, 0.1656], ["N", "4e", 0.4592, 0.0289, 0.7578], ["H", "4e", 0.0185, 0.6017, 0.9139], ["H", "4e", 0.0421, 0.0989, 0.8822], ["H", "4e", 0.0933, 0.738, 0.5042], ["H", "4e", 0.2019, 0.605, 0.0599], ["H", "4e", 0.2092, 0.6342, 0.5456], ["H", "4e", 0.2185, 0.0635, 0.8066]], "relaxed_in": "r²SCAN+rVV10", "starting_structure": "a measured one from the Crystallography Open Database"}, "ground_state": {"method": "r²SCAN+rVV10", "program": "our DFT code", "energy_above_hull_meV_per_atom": 331, "magnetic_order": "none"}, "notes_on_the_results": {"notes": ["The remaining notes are on the crystal's structure and ground state.", "Its volume ends 6% smaller than in the measured structure from which it began. The calculation leaves out thermal and zero-point expansion."]}, "run_times": {"this_property": ["Our DFT code, r²SCAN+rVV10 single point with density of states (72 atoms, 48 k-points, 320-point k-mesh for the density of states): 3.1 min on 16 vCPUs (Intel Xeon)."]}}